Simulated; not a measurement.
{"formula": "Ba2HfZrN4", "space_group": "P4mm", "property": "spin–orbit splittings at the band edges", "method": {"name": "r²SCAN with spin–orbit coupling", "program": "dft", "known_error": "In our tests on 11 semiconductors with no atom heavier than tellurium, r²SCAN's split-off energies were typically 5% under the measured ones (in Carrier and Wei, arXiv:cond-mat/0403409), while its gaps are usually too narrow, and its spin splittings have had only one test against measurement (Sakano et al., arXiv:1205.3005)."}, "notes": ["The bands, and so the gap, were made self-consistent with spin–orbit coupling, with no atom moved.", "The remaining notes are on the crystal's structure and ground state.", "The gap in r²SCAN is typically 20 to 30% too narrow, by our tests."], "values": {"r²SCAN_gap_without_the_coupling_eV": 1.57, "r²SCAN_gap_with_the_coupling_eV": 1.5, "valence_top_at": "Z", "conduction_bottom_at": "Γ", "valence_spin_splitting_meV": 0, "valence_spin_splitting_coefficient_α_eV_Å": "under 0.05", "conduction_spin_splitting_meV": 0, "conduction_spin_splitting_coefficient_α_eV_Å": "under 0.05"}, "structure": {"cell": {"a": 4.15, "c": 8.404}, "sites": [["Ba", "1a", 0, 0, 0], ["Ba", "1b", 0.5, 0.5, 0.3034], ["Hf", "1a", 0, 0, 0.5603], ["Zr", "1b", 0.5, 0.5, 0.7336], ["N", "1a", 0, 0, 0.3248], ["N", "1b", 0.5, 0.5, 0.9701], ["N", "2c", 0.5, 0, 0.6427]], "relaxed_in": "r²SCAN", "starting_structure": "a calculated one from the Open Quantum Materials Database"}, "ground_state": {"method": "r²SCAN", "program": "dft", "energy_above_hull_meV_per_atom": 0, "magnetic_order": "none"}, "notes_on_the_results": {"notes": ["Without the coupling, neither edge is a threefold level that lies clear of the other bands, so no split-off energy is given.", "Spins at the valence edge: the band's two branches lie within 1 meV of each other. Near Z they have no splitting that is linear in k, or one with a coefficient under 0.05 eV Å. The fit gives about 0.008, which is too small to be resolved here.", "Spins at the conduction edge: the band's two branches lie within 1 meV of each other. Near Γ they have no splitting that is linear in k, or one with a coefficient under 0.05 eV Å. The fit gives about 0.045, which is too small to be resolved here."]}, "run_times": {"this_property": ["r²SCAN+SOC single point with band energies (8 atoms, 64 k-points, with a search for the band edges over many further k-points): 19 s on 16 vCPUs (AMD EPYC)."]}}